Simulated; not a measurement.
{"formula": "LiRhIn2", "space_group": "Fm-3m", "property": "plasma frequency and Fermi velocity", "method": {"name": "r²SCAN", "program": "The DFT code and BoltzTraP2 26.3.1", "known_error": "In our tests on 28 metals, its plasma frequencies missed the measured ones by 13% in the median and were mostly too high, most of all in the magnets Fe and FeSn, at 1.7 and 2.6 times the measured."}, "notes": ["BoltzTraP2 interpolated the bands from 120 irreducible k-points. The sums over the Fermi surface are at 300 K, without spin–orbit coupling. The plasma frequency is Drude's, unscreened. All electrons are taken to have one mean free path λ, which isn't calculated. Correlations that make electrons heavier are left out."], "values": {"plasma_frequency_eV": 7.19, "rms_fermi_velocity_1e5_m_per_s": 9.78, "resistivity_times_mean_free_path_1e-16_ohm_m2": 9.43}, "structure": {"cell": {"a": 6.463}, "sites": [["Li", "4a", 0, 0, 0], ["Rh", "4b", 0.5, 0.5, 0.5], ["In", "8c", 0.25, 0.25, 0.25]], "relaxed_in": "r²SCAN", "starting_structure": "a calculated one from the Materials Project"}, "ground_state": {"method": "r²SCAN", "program": "dft", "energy_above_hull_meV_per_atom": 0, "magnetic_order": "none"}, "run_times": {"this_property": ["r²SCAN single point with band energies, 3 runs (4 atoms, 9×9×9 k-mesh): from 6 s (bands at 47 k-points) to 11 s (bands at 320 k-points) on 4 vCPUs (AMD EPYC), summing to 23 s.", "BoltzTraP2, band interpolation and Boltzmann transport, 2 runs (4 atoms, 3 bands): 7 s (47 irreducible k-points) and 8 s (120 irreducible k-points) on 4 vCPUs (AMD EPYC).", "Together these used 2.5 vCPU-minutes."]}}